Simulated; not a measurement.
{"material": "amorphous SiO₂/largely crystalline HfO₂ with an oxide layer of 75% Ce and 25% Sr", "family": "dipole layers between amorphous silica and largely crystalline hafnia", "design": {"dopant": "Sr", "codopant": "Ce", "share": 75}, "added_cations_1e14_per_cm2": {"Ce": 5.44, "Sr": 1.81}, "method": "Learned potentials made this structure. NEP89 quenched the two films, and PET-MAD relaxed them, and then, with every mass set to 25 u, melted the middle of the stack at 5000 K, held it at 3200 K for 4.5 ps, cooled it to 1400 K in 9 ps and then to 100 K, and relaxed it. r²SCAN at 500 eV (PAW, Γ point, dipole correction) then relaxed it for up to 12 steps, towards 0.12 eV/Å. Atoms tagged 0 stayed where the potentials put them, and those tagged 2 moved as one body. The undoped stacks' and crystalline oxides' values were calculated beforehand in the DFT code, with the same PAW files. A threshold shift is the vacuum step of a blank, which is the same stack with a layer of HfO₂, less this stack's.", "check_against_measurements": "This method missed its check: for six elements, differences between mean shifts were 0.32 V off, where 0.25 was allowed and predicting no change gives 0.44. That supports a large change's direction, and not its size. The other quantities are unchecked. No measured shift was compared for Ce. Measured with Sr alone, in other stacks: the most negative of five caps of unknown dose (Kirsch et al., Applied Physics Letters, 2008), whose shifts were 0.25 to 0.6 V in size (Sivasubramani et al., VLSI Symposium 2007).", "limits": "There is no silicon channel, gate metal or fixed charge, and the layer was put at the interface by hand. The potentials have no explicit long-range electrostatics. PET-MAD's energies favour large dipoles more than r²SCAN's do, so it probably exaggerates differences between layers. The slab's free faces can set its gap. The melt's height is fixed by an assumed volume for each oxide, which the added thickness mostly repeats.", "note": "This is one small glass. Its step scatters from glass to glass by 0.6 to 1.2 V, depending on the layer, so only the mean of many is a prediction. A state's shares are as the DFT code divides it among the atoms, and another division would give other shares.", "zero_of_the_shifts": "The blank only adds HfO₂ to HfO₂, which should shift nothing, yet its vacuum step lies 0.26 ± 0.05 V from that of the stack with no layer, for an unknown cause. So the zero of these shifts is unsure by about that much, and those from the blank were mostly more negative than the measured ones.", "threshold_shift_of_all_cells_V": {"mean": -0.599, "standard_error": 0.063, "cells": 122, "mean_from_the_stack_with_no_layer": -0.347}, "r2SCAN": {"vacuum_step_hafnia_less_silica_eV": -1.379, "slab_gap_eV": 1.748, "highest_filled_state_shares": {"O": 0.92, "Si": 0.01, "Hf": 0.02, "Ce": 0.05, "Sr": 0.0}, "lowest_empty_state_shares": {"O": 0.03, "Si": 0.0, "Hf": 0.0, "Ce": 0.97, "Sr": 0.0}, "threshold_shift_V": -0.298, "largest_force_left_eV_per_angstrom": 0.091, "dopants": {"Ce": {"effective_coordination_number": 4.31, "oxygen_bond_angstrom": 2.184, "share_of_its_oxygens_on_Si": 0.37, "share_of_its_oxygens_on_Hf": 0.63}, "Sr": {"effective_coordination_number": 5.6, "oxygen_bond_angstrom": 2.583, "share_of_its_oxygens_on_Si": 0.2, "share_of_its_oxygens_on_Hf": 0.7}}, "Si_O_Si_bridges": 41, "oxygens_on_one_Si": 14, "O_O_bonds": 0}, "structure_from_the_learned_potentials": {"cell_angstrom": [10.5, 10.5, 29.0], "elements": "O O O O Si O O Si Si Si O O Si O O O O Si Si O O O O O Si Si O Si O O O O O Si Si Si O Si Si Si Si O O O O O O Si O O O O O O O O O O Si Si Si O O Si O O Si O O O Si O O O Hf O O Hf O O O Hf O O Hf O Hf Hf O O O O Hf Hf Hf O O O Hf Hf O O O O O O O Hf Hf Hf Hf O O Hf Hf O O O O Hf O O Hf Hf O Hf O Hf O O O Hf O O O O O O Hf O O O O O O Ce Sr O Ce O O O O O O Ce O Ce O O O O Sr O Ce Ce", "tags": "0100101111100111011011101001101010000000011100100110101000010000011011102121121212222122211211122112222222111111122211111211211212121212222212111111111111111111111111", "positions_angstrom": [[6.782, 2.084, 7.3], [6.806, 7.387, 10.148], [2.41, 1.189, 8.098], [6.141, 0.869, 5.061], [5.153, 10.386, 10.526], [6.708, 7.78, 6.329], [4.366, 5.79, 13.738], [10.424, 2.12, 10.773], [10.272, 5.14, 9.6], [7.174, 6.747, 16.176], [4.949, 7.498, 11.912], [4.824, 8.987, 5.182], [7.979, 6.825, 6.747], [6.55, 4.158, 14.064], [4.591, 6.3, 9.506], [0.842, 6.038, 10.444], [10.348, 5.186, 7.982], [2.369, 0.521, 9.574], [8.367, 7.319, 9.681], [9.706, 1.882, 7.703], [1.431, 1.507, 10.521], [7.847, 1.595, 15.038], [8.826, 5.774, 10.006], [5.014, 4.557, 7.498], [5.264, 4.918, 14.764], [10.426, 5.354, 6.367], [1.465, 5.712, 5.915], [0.314, 2.197, 13.889], [2.017, 9.476, 9.218], [2.702, 5.34, 8.193], [4.295, 8.648, 17.558], [10.083, 3.88, 5.811], [10.289, 3.599, 10.133], [9.359, 0.531, 8.537], [7.016, 2.098, 5.688], [4.957, 0.007, 5.789], [5.346, 5.989, 5.239], [6.513, 0.741, 8.158], [1.21, 9.049, 7.821], [5.143, 7.518, 5.849], [9.977, 2.309, 6.157], [4.819, 8.978, 9.756], [8.996, 8.421, 10.657], [4.341, 3.617, 15.149], [9.336, 6.486, 5.872], [7.905, 10.429, 8.176], [3.663, 0.61, 10.576], [2.366, 6.455, 7.066], [0.948, 1.643, 5.822], [7.624, 2.931, 18.81], [6.001, 0.962, 9.648], [7.331, 5.355, 6.936], [2.169, 4.536, 11.993], [8.602, 1.874, 5.348], [4.066, 3.747, 9.929], [1.222, 7.476, 7.611], [6.362, 3.542, 5.288], [3.753, 7.246, 6.712], [2.174, 0.802, 6.502], [5.21, 7.505, 10.308], [5.979, 4.816, 6.217], [10.334, 9.829, 8.096], [5.356, 10.391, 7.386], [4.13, 4.898, 8.814], [1.809, 9.721, 6.474], [2.429, 5.393, 20.121], [3.897, 7.248, 13.16], [3.577, 0.885, 5.681], [9.44, 1.031, 10.08], [3.783, 3.338, 18.063], [1.359, 5.933, 12.01], [8.545, 7.534, 8.067], [7.721, 5.476, 22.113], [4.959, 2.103, 12.913], [2.469, 6.595, 22.409], [0.958, 10.168, 18.6], [7.577, 6.917, 17.742], [9.471, 1.343, 22.411], [9.322, 4.316, 20.315], [7.719, 8.002, 21.921], [7.693, 6.535, 12.796], [4.219, 4.011, 23.509], [4.211, 2.754, 21.926], [5.969, 7.967, 23.872], [2.469, 1.346, 22.411], [9.513, 9.323, 16.359], [5.971, 6.593, 22.404], [4.218, 9.26, 23.507], [2.472, 5.161, 23.939], [5.56, 0.221, 15.381], [0.114, 1.776, 17.361], [0.716, 8.001, 21.923], [7.73, 7.612, 19.584], [7.777, 0.294, 19.526], [5.625, 2.362, 18.335], [5.972, 5.159, 23.933], [0.717, 2.752, 21.928], [9.795, 4.606, 17.587], [5.917, 2.089, 14.75], [5.97, 1.344, 22.409], [9.47, 2.716, 23.881], [2.467, 7.968, 23.879], [5.969, 10.408, 23.936], [2.47, 10.41, 23.937], [4.219, 0.229, 22.117], [7.719, 2.752, 21.925], [4.538, 0.7, 18.099], [7.36, 4.215, 20.313], [0.707, 10.395, 16.398], [0.683, 1.534, 19.342], [7.76, 10.061, 15.706], [9.094, 9.211, 19.581], [2.658, 0.858, 16.144], [0.719, 9.257, 23.508], [7.72, 9.256, 23.506], [9.47, 10.406, 23.937], [0.166, 0.808, 14.673], [2.559, 1.515, 20.283], [5.362, 3.767, 19.855], [3.822, 9.617, 15.917], [9.604, 6.828, 20.272], [7.72, 0.227, 22.119], [3.275, 3.577, 20.005], [0.569, 8.422, 19.688], [9.469, 7.965, 23.875], [0.257, 5.124, 19.27], [2.064, 5.073, 16.382], [7.721, 4.01, 23.506], [1.898, 2.57, 13.828], [9.468, 5.159, 23.935], [10.145, 2.24, 12.361], [0.72, 4.008, 23.512], [6.463, 9.155, 19.62], [5.968, 2.719, 23.877], [1.883, 8.821, 16.059], [0.72, 0.225, 22.118], [0.722, 5.474, 22.119], [2.468, 2.718, 23.882], [9.472, 6.593, 22.406], [4.211, 8.004, 21.923], [1.363, 3.404, 19.01], [4.219, 5.478, 22.118], [6.935, 8.207, 15.53], [0.8, 6.972, 18.361], [7.605, 0.584, 17.607], [2.334, 3.129, 16.23], [3.328, 6.538, 18.023], [10.005, 3.397, 14.708], [8.7, 2.974, 16.749], [2.585, 8.466, 19.891], [0.118, 5.923, 13.063], [6.35, 2.969, 16.588], [6.473, 6.163, 20.252], [8.369, 9.785, 13.78], [9.444, 1.289, 20.286], [3.423, 2.915, 11.937], [5.761, 5.871, 16.006], [4.228, 9.794, 19.541], [2.416, 7.088, 12.478], [5.963, 10.104, 11.857], [3.983, 8.391, 14.271], [6.056, 1.188, 20.246], [0.23, 6.836, 15.94], [8.386, 5.901, 15.446], [7.558, 8.69, 12.375], [8.656, 4.944, 13.413]]}, "structure_after_r2SCAN": {"cell_angstrom": [10.5, 10.5, 29.0], "elements": "O O O O Si O O Si Si Si O O Si O O O O Si Si O O O O O Si Si O Si O O O O O Si Si Si O Si Si Si Si O O O O O O Si O O O O O O O O O O Si Si Si O O Si O O Si O O O Si O O O Hf O O Hf O O O Hf O O Hf O Hf Hf O O O O Hf Hf Hf O O O Hf Hf O O O O O O O Hf Hf Hf Hf O O Hf Hf O O O O Hf O O Hf Hf O Hf O Hf O O O Hf O O O O O O Hf O O O O O O Ce Sr O Ce O O O O O O Ce O Ce O O O O Sr O Ce Ce", "tags": "0100101111100111011011101001101010000000011100100110101000010000011011102121121212222122211211122112222222111111122211111211211212121212222212111111111111111111111111", "positions_angstrom": [[6.782, 2.084, 7.3], [6.846, 7.336, 10.071], [2.41, 1.189, 8.098], [6.141, 0.869, 5.061], [5.196, 10.377, 10.52], [6.708, 7.78, 6.329], [4.513, 5.652, 13.542], [10.466, 2.1, 10.716], [10.334, 5.135, 9.589], [7.373, 6.565, 15.847], [5.052, 7.465, 11.837], [4.824, 8.987, 5.182], [7.979, 6.825, 6.747], [6.736, 4.018, 13.818], [4.592, 6.303, 9.477], [0.928, 6.022, 10.409], [10.348, 5.186, 7.982], [2.4, 0.493, 9.561], [8.414, 7.292, 9.667], [9.706, 1.882, 7.703], [1.458, 1.479, 10.486], [8.063, 1.446, 14.768], [8.894, 5.758, 10.02], [5.014, 4.557, 7.498], [5.434, 4.744, 14.517], [10.426, 5.354, 6.367], [1.465, 5.712, 5.915], [0.444, 2.089, 13.749], [2.036, 9.454, 9.208], [2.702, 5.34, 8.193], [4.564, 8.353, 17.331], [10.083, 3.88, 5.811], [10.342, 3.595, 10.123], [9.359, 0.531, 8.537], [7.016, 2.098, 5.688], [4.957, 0.007, 5.789], [5.346, 5.989, 5.239], [6.513, 0.741, 8.158], [1.21, 9.049, 7.821], [5.143, 7.518, 5.849], [9.977, 2.309, 6.157], [4.886, 8.982, 9.704], [9.032, 8.387, 10.641], [4.524, 3.426, 14.865], [9.336, 6.486, 5.872], [7.905, 10.429, 8.176], [3.69, 0.571, 10.559], [2.366, 6.455, 7.066], [0.948, 1.643, 5.822], [7.923, 2.562, 18.454], [6.018, 0.982, 9.651], [7.331, 5.355, 6.936], [2.236, 4.507, 12.009], [8.602, 1.874, 5.348], [4.069, 3.727, 9.892], [1.222, 7.476, 7.611], [6.362, 3.542, 5.288], [3.753, 7.246, 6.712], [2.174, 0.802, 6.502], [5.263, 7.503, 10.235], [5.979, 4.816, 6.217], [10.334, 9.829, 8.096], [5.356, 10.391, 7.386], [4.13, 4.898, 8.814], [1.809, 9.721, 6.474], [2.768, 5.068, 19.85], [4.036, 7.155, 13.081], [3.577, 0.885, 5.681], [9.437, 1.038, 10.069], [4.109, 3.044, 17.764], [1.467, 5.914, 11.968], [8.545, 7.534, 8.067], [8.016, 5.0, 21.778], [5.192, 2.031, 12.63], [2.764, 6.119, 22.074], [1.155, 9.921, 18.369], [7.79, 6.743, 17.396], [9.766, 0.867, 22.076], [9.669, 3.864, 19.951], [8.014, 7.526, 21.586], [7.724, 6.355, 12.606], [4.514, 3.535, 23.174], [4.506, 2.278, 21.591], [6.265, 7.491, 23.537], [2.764, 0.87, 22.076], [9.684, 9.128, 16.129], [6.266, 6.117, 22.069], [4.514, 8.784, 23.172], [2.767, 4.685, 23.604], [5.749, 0.071, 15.085], [0.214, 1.542, 17.201], [1.012, 7.525, 21.588], [8.008, 7.221, 19.288], [8.038, -0.123, 19.227], [5.92, 1.963, 17.981], [6.268, 4.683, 23.598], [1.013, 2.276, 21.593], [10.115, 4.439, 17.277], [6.132, 1.918, 14.441], [6.266, 0.868, 22.074], [9.766, 2.24, 23.546], [2.762, 7.492, 23.544], [6.265, 9.932, 23.601], [2.766, 9.934, 23.602], [4.514, -0.247, 21.782], [8.014, 2.275, 21.59], [4.728, 0.354, 17.685], [7.689, 3.773, 19.991], [0.872, 10.206, 16.207], [0.922, 1.286, 19.117], [7.968, 9.883, 15.448], [9.35, 8.812, 19.259], [2.778, 0.738, 15.969], [1.015, 8.781, 23.173], [8.015, 8.78, 23.171], [9.766, 9.93, 23.603], [0.273, 0.719, 14.55], [2.855, 1.161, 19.957], [5.697, 3.307, 19.58], [4.038, 9.524, 15.826], [9.884, 6.414, 19.948], [8.016, -0.249, 21.784], [3.61, 3.219, 19.706], [0.85, 8.125, 19.418], [9.764, 7.489, 23.54], [0.573, 4.828, 18.966], [2.346, 4.919, 16.139], [8.017, 3.534, 23.171], [2.036, 2.366, 13.623], [9.764, 4.683, 23.6], [10.168, 2.215, 12.294], [1.016, 3.532, 23.177], [6.732, 8.742, 19.382], [6.264, 2.243, 23.542], [2.104, 8.696, 15.869], [1.016, -0.251, 21.783], [1.017, 4.998, 21.784], [2.764, 2.242, 23.548], [9.767, 6.116, 22.071], [4.506, 7.528, 21.588], [1.705, 3.11, 18.67], [4.514, 5.002, 21.783], [7.174, 8.01, 15.132], [1.132, 6.709, 18.106], [7.648, 0.272, 17.349], [2.533, 2.95, 16.056], [3.658, 6.225, 17.742], [10.235, 3.338, 14.568], [8.934, 2.814, 16.438], [2.852, 8.238, 19.64], [0.221, 5.946, 13.016], [6.566, 2.773, 16.3], [6.791, 5.714, 19.906], [8.576, 9.703, 13.541], [9.681, 0.879, 19.994], [3.517, 2.865, 11.879], [5.949, 5.7, 15.75], [4.535, 9.461, 19.261], [2.536, 7.064, 12.43], [6.003, 10.031, 11.832], [4.209, 8.258, 14.209], [6.307, 0.759, 19.908], [0.462, 6.596, 15.676], [8.572, 5.681, 15.161], [7.56, 8.542, 12.338], [8.801, 4.816, 13.114]]}, "run_times": ["melt and quench of 2 cells with the learned potential PET-MAD, 64 runs (166 atoms): 2,033 to 5,588 s each on 4 vCPUs (AMD EPYC, Intel Xeon).", "r²SCAN relaxation, 128 runs (166 atoms): 487 to 14,001 s each on 16 vCPUs (AMD EPYC, Intel Xeon).", "HSE06 single point, 4 runs (166 atoms): 531 to 1,068 s each on 16 vCPUs (AMD EPYC, Intel Xeon)."]}